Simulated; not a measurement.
{"material": "amorphous Al₅₇Hf₄₃ oxynitride with 5% N", "nominal_atomic_percent": {"Al": 21.32, "Hf": 16.09, "N": 3.13, "O": 59.46}, "how_its_cells_were_made": "The learned potential PET-MAD-S 1.6 cooled 6 melts of about 99 atoms (starting temperature 3800 to 4300 K) at 84 to 94 K/ps, with its pressure corrected to DFT's, to 45% of their starting temperature, and then to 300 K in a few ps. VASP, in r²SCAN+rVV10 without spin, then relaxed each glass's atoms and volume at 0 K. Springs kept the hot anions from pairing. So fast a quench leaves more disorder than a real glass has, and the composition may really crystallise or unmix.", "cell": "Number 5 of 6. One cell's values scatter about the glass's.", "atoms_in_the_cell": {"Al": 21, "Hf": 16, "N": 3, "O": 59}, "structure": {"method": "A learned potential's quench, last relaxed in r²SCAN+rVV10 by our DFT code.", "cubic_cell_side_angstrom": 10.325, "positions_angstrom": {"Al": [[5.88, 5.47, 0.47], [9.13, 8.61, 9.14], [9.99, 0.15, 6.67], [4.79, 6.1, 7.94], [1.19, 7.84, 10.0], [2.74, 4.88, 9.54], [3.98, 1.09, 8.63], [3.06, 5.67, 5.89], [8.84, 6.17, 0.96], [1.45, 8.92, 2.46], [6.28, 0.71, 2.74], [6.26, 5.32, 5.54], [10.13, 6.62, 6.01], [1.52, 3.18, 1.73], [1.43, 6.0, 3.49], [4.26, 2.99, 1.75], [5.92, 3.15, 7.42], [9.41, 8.33, 3.37], [3.79, 7.1, 0.72], [4.42, 2.77, 4.79], [9.8, 4.21, 3.42]], "Hf": [[5.12, 9.96, 5.52], [1.17, 0.5, 9.57], [3.76, 10.02, 1.49], [2.32, 3.04, 7.09], [9.07, 1.19, 1.62], [2.45, 8.7, 6.79], [5.41, 8.93, 8.55], [6.78, 8.3, 1.19], [4.76, 7.33, 3.75], [1.55, 1.33, 4.26], [7.99, 5.71, 8.4], [9.79, 3.25, 9.33], [7.75, 0.79, 8.94], [8.92, 2.68, 6.08], [6.89, 3.95, 2.96], [7.58, 8.14, 6.29]], "N": [[7.28, 6.47, 0.0], [8.3, 2.17, 10.27], [6.24, 8.38, 4.83]], "O": [[3.84, 7.67, 8.01], [4.01, 10.04, 7.4], [4.93, 1.32, 1.7], [2.65, 2.41, 2.82], [3.6, 8.64, 5.12], [0.65, 2.09, 0.51], [3.2, 5.08, 7.74], [9.04, 4.08, 7.62], [0.16, 5.43, 4.68], [5.66, 0.63, 9.19], [2.22, 6.49, 10.3], [9.32, 7.99, 5.12], [10.17, 9.87, 2.8], [8.4, 3.75, 4.51], [3.14, 7.95, 2.19], [9.92, 1.44, 8.03], [7.56, 10.11, 1.8], [8.33, 7.54, 2.24], [6.49, 9.77, 7.0], [3.13, 3.95, 5.47], [5.61, 1.15, 4.37], [6.14, 4.74, 8.12], [4.46, 5.8, 9.81], [2.99, 3.78, 0.69], [0.04, 2.47, 2.98], [8.61, 4.87, 2.21], [7.36, 9.03, 9.63], [0.7, 2.65, 5.81], [4.32, 2.6, 7.83], [8.87, 9.49, 7.6], [3.23, 1.51, 5.37], [3.15, 0.74, 10.18], [5.38, 9.26, 2.57], [2.18, 1.26, 8.03], [9.37, 7.06, 7.69], [9.85, 7.51, 0.04], [7.53, 2.04, 2.7], [1.66, 9.24, 0.7], [7.73, 6.0, 6.19], [6.19, 5.71, 3.85], [1.61, 6.86, 6.32], [5.26, 6.68, 1.73], [4.9, 3.5, 3.3], [1.43, 3.81, 8.81], [5.84, 3.58, 5.7], [9.36, 5.04, 9.96], [7.32, 2.1, 7.4], [0.64, 7.48, 3.01], [9.03, 0.85, 5.41], [5.86, 3.89, 1.13], [6.4, 7.26, 7.9], [3.03, 6.15, 4.12], [4.66, 8.6, 0.14], [1.16, 10.03, 5.86], [9.56, 10.16, 10.09], [1.17, 8.89, 8.55], [2.45, 10.22, 3.07], [4.78, 6.15, 6.07], [0.95, 4.75, 2.36]]}}, "density": {"method": "The volume that VASP's r²SCAN+rVV10 gave after the learned potential's quench.", "known_error": "It was 4% from the measured density (root mean square) in 45 oxide glasses and dense films.", "g_per_cm3": 6.65}, "thermal_conductivity": {"method": "Calculated by the harmonic theory of Allen and Feldman, in r²SCAN+rVV10 without spin, by our plane-wave PAW DFT code. That relaxed the cell's atoms again at its volume, to 0.003 eV/Å, and found its force constants by perturbation theory, at 500 eV and Γ. They were interpolated to 4×4×4 wavevectors, with the long-ranged forces of the Born charges. A mode's diffusivity sums its couplings to the others by the heat flux, and we gave that sum's delta function a Gaussian's standard deviation of 1.4 meV, which is four spacings of the lower half of the modes. The modes have Bose–Einstein statistics, and the structure is frozen at every temperature. Anharmonicity, the long free paths of sound waves, any electrons' heat and a film's interfaces are left out.", "known_error": "It usually reads low, and it failed its check on films. For about 55 bulk oxide glasses at room temperature, it gave a median 0.8 of the measured value, and 0.65 to 1.1 for eight in ten. About a quarter of those were measured as diffusivities, which we multiplied by our own heat capacities. For 19 oxide and nitride films the median was 0.8 too, but that range was 0.5 to 1.6, and it predicted the changes between one laboratory's films no better than assuming none. In–Zn and In–Ga–Zn oxides read 0.45 to 0.75, and no oxide of Hf or Zr could be checked. Other temperatures are nearly unchecked, and the cold values can be much lower still, as Si₃N₄'s was at 100 K.", "at_300_k_w_per_m_k": 0.889, "along_x_y_and_z_at_300_k_w_per_m_k": [0.946, 0.866, 0.856], "by_temperature_w_per_m_k": {"100 K": 0.341, "150 K": 0.526, "200 K": 0.68, "250 K": 0.8, "300 K": 0.889, "400 K": 1.01, "500 K": 1.07, "600 K": 1.11}}, "dielectric_response": {"method": "Perturbation theory in r²SCAN+rVV10 by our DFT code, on a shifted 2×2×2 mesh, with the ions' part from the harmonic modes at Γ. One soft mode can dominate that part in a cell.", "known_error": "These weren't themselves checked against measurements. In 356 oxide cells both constants were a median 2% above those of a method in VASP, whose static constant erred by about 25% against measured oxides. That one was 1.6 to 1.8 times too high for five of nine films with much La or Zr, and only 0.4 to 0.6 of the four highest measured constants, those of Nb₂O₅, SrTa₂O₆, LaLuO₃ and a bismuth borate.", "electronic_dielectric_constant": 3.77, "static_dielectric_constant": 13.8, "mean_born_charges_e": {"Al": 2.93, "Hf": 4.68, "N": -2.72, "O": -2.17}}, "run_times": ["r²SCAN+rVV10 relaxation, perturbation theory with a field and Allen–Feldman sums in our DFT code (99 atoms): 455 s on 16 vCPUs (AMD EPYC)."]}